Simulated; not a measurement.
{"material": "amorphous Cu₅₇Y₄₃", "nominal_atomic_percent": {"Cu": 57.0, "Y": 43.0}, "how_its_cells_were_made": "The learned potential PET-MAD-S 1.6 cooled 6 melts of about 100 atoms (starting temperature 1500 to 1700 K) at 12 to 14 K/ps, with its pressure corrected to DFT's, to 45% of their starting temperature, and then to 300 K in a few ps. VASP, in r²SCAN at one k-point, without spin, then relaxed each glass's atoms and volume at 0 K. So fast a quench leaves more disorder than a real glass has, and the composition may really crystallise or unmix.", "cell": "Number 6 of 6. One cell's values scatter about the glass's.", "atoms_in_the_cell": {"Cu": 57, "Y": 43}, "structure": {"method": "A learned potential's quench, relaxed in r²SCAN by VASP.", "cubic_cell_side_angstrom": 12.631, "positions_angstrom": {"Cu": [[7.85, 11.83, 4.04], [12.5, 8.89, 2.59], [7.67, 1.58, 8.44], [5.07, 8.32, 9.6], [9.97, 11.01, 5.64], [8.64, 12.33, 10.61], [7.74, 6.93, 2.48], [8.15, 9.22, 9.62], [5.04, 3.51, 4.82], [6.27, 1.58, 2.86], [12.0, 6.57, 2.97], [0.78, 1.07, 9.15], [4.3, 5.85, 4.43], [10.36, 3.53, 1.26], [6.36, 9.34, 7.78], [8.06, 2.98, 1.74], [3.69, 9.68, 4.93], [9.51, 6.71, 5.97], [7.46, 3.35, 4.25], [0.15, 1.16, 3.21], [1.7, 1.2, 1.21], [7.43, 3.96, 9.42], [12.29, 12.4, 10.81], [12.04, 5.6, 5.45], [5.42, 0.06, 8.08], [4.99, 11.98, 12.58], [11.6, 12.53, 4.86], [10.29, 11.62, 12.36], [3.0, 5.09, 2.52], [1.33, 0.77, 5.45], [0.77, 2.51, 11.3], [12.18, 7.82, 11.11], [4.15, 6.3, 0.42], [9.7, 7.96, 3.56], [8.6, 5.44, 10.92], [1.07, 6.76, 6.99], [8.57, 5.28, 0.77], [0.01, 8.94, 8.18], [2.49, 9.37, 2.04], [6.13, 2.19, 0.43], [9.56, 8.95, 7.47], [1.09, 10.43, 9.97], [5.62, 10.96, 6.07], [1.61, 5.12, 10.91], [9.63, 0.87, 6.31], [6.55, 4.36, 11.95], [2.75, 5.19, 8.34], [6.21, 9.99, 0.65], [10.02, 4.07, 9.41], [3.56, 12.17, 5.52], [2.96, 3.13, 9.85], [9.64, 7.61, 10.73], [7.91, 9.41, 2.19], [8.54, 9.92, 12.03], [4.23, 1.11, 1.22], [2.81, 11.68, 1.24], [1.71, 9.13, 6.45]], "Y": [[8.91, 3.67, 6.86], [3.18, 1.87, 3.59], [12.56, 11.65, 7.34], [11.65, 1.18, 0.56], [6.18, 10.92, 10.37], [9.78, 5.04, 3.54], [5.13, 11.43, 3.07], [1.36, 11.12, 3.88], [1.91, 7.43, 4.07], [3.45, 10.66, 8.09], [1.4, 6.9, 0.65], [5.0, 8.0, 2.63], [3.14, 3.49, 0.04], [10.72, 10.13, 9.98], [7.73, 12.39, 0.92], [5.28, 3.94, 7.51], [6.93, 7.45, 12.18], [2.55, 0.17, 11.14], [0.4, 3.88, 2.32], [8.72, 2.57, 11.65], [3.0, 1.52, 7.51], [0.36, 10.33, 0.16], [6.39, 1.11, 5.68], [8.17, 11.53, 7.67], [11.61, 8.62, 5.49], [5.81, 4.54, 2.11], [3.72, 9.36, 12.11], [4.22, 7.48, 6.83], [10.51, 1.3, 9.06], [11.96, 2.63, 5.68], [6.9, 5.94, 5.17], [5.61, 1.79, 10.33], [7.71, 9.21, 5.11], [11.38, 5.03, 11.72], [11.1, 6.55, 8.37], [4.66, 5.58, 10.36], [7.63, 6.83, 8.47], [1.97, 7.69, 9.62], [9.52, 1.49, 3.5], [2.24, 4.47, 5.64], [10.38, 10.81, 2.78], [0.38, 3.79, 8.76], [10.27, 7.88, 0.85]]}}, "density": {"method": "The volume that VASP's r²SCAN gave after the learned potential's quench.", "known_error": "Against 31 measured amorphous metals it was 3% high on average, and its root-mean-square error in a change was 9%.", "g_per_cm3": 6.14}, "resistivity": {"method": "Calculated by the Kubo–Greenwood formula, in r²SCAN without spin, by our plane-wave PAW DFT code, at 500 eV on a shifted 3×3×3 mesh. The formula's delta function is broadened to a half-width of 0.1 eV at 1/e of its height. The conductivity is averaged over the axes. The structure is VASP's relaxed one, with no thermal motion, so the temperature enters only by the Fermi function. Spin–orbit coupling, localisation beyond the cell, and a real sample's impurities, voids and surfaces are left out.", "known_error": "It narrowly missed our bar on 93 measured amorphous metals with under 40% of Mn, Fe and Co. It was about 10% low on average, and the root-mean-square error of the logarithm was 26% (32% among films), against 53% for one constant. By a split made afterwards, the 71 that are based on transition metals give 21% against 28%, with 83% of clearly different pairs in the right order, where our bar is 85%. All ten that measure over 300 µΩ cm came out at 0.4 to 0.7 of that. Only one of the 93 held nitrogen, and none was a boride or phosphide of an early transition metal.", "at_300_k_microohm_cm": 154.0, "at_other_broadenings_microohm_cm": {"0.05 eV": 156.0, "0.2 eV": 151.0, "0.4 eV": 153.0}, "notes_on_the_results": {"cautions": ["Among the checked alloys that were calculated at 100 to 200 µΩ cm, one constant did as well as this method (22%), so a small difference from another such alloy may not be real."]}}, "density_of_states": {"method": "Our sums over the same levels, in r²SCAN without spin, by our plane-wave PAW DFT code, each broadened by exp(−x²/s²) with s = 0.15 eV, and counting both spins.", "known_error": "It wasn't checked against measurements. A measured Sommerfeld coefficient is larger than the bare one, by the electrons' coupling to vibrations and spins.", "at_the_fermi_level_per_ev_and_atom": 0.76}, "run_times": ["r²SCAN ground state and Kubo–Greenwood sums in our DFT code (100 atoms): 365 s on 16 vCPUs (AMD EPYC)."]}